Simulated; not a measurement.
{"formula": "Na5MnS4", "space_group": "Pmmn", "property": "Bader charges", "method": {"name": "r²SCAN, with Bader's analysis of the density", "program": "our DFT code", "known_error": "In our tests on over 100 crystals, our DFT code's and VASP's mean charges of an element differed by 0.01 e in the median, and by about 0.3 e at most, in perchlorates, where our DFT code's match a calculation with all the electrons."}, "notes": ["A Bader charge is not an oxidation state: in a salt it's usually smaller, and in an alloy it also counts how the atoms share the space.", "Our own script averages the atoms' charges, and gives any maximum of the density on a bond between two like atoms of a non-metal or metalloid to those atoms.", "The remaining notes are on the crystal's structure and ground state.", "r²SCAN can choose the wrong magnetic order, or give one to a crystal that really has none."], "caution": "The crystal's structure or ground state is in some doubt; see the notes after the results.", "values": {"mean_charges_e": {"Na": 0.84, "Mn": 1.27, "S": -1.37}, "mean_basin_volumes_Å3": {"Na": 10.6, "Mn": 13.3, "S": 43.6}}, "structure": {"origin_choice": 2, "cell": {"a": 8.756, "b": 8.914, "c": 6.206}, "sites": [["Na", "2a", 0.25, 0.25, 0.161], ["Na", "8g", 0.0174, 0.5511, 0.2561], ["Mn", "2b", 0.25, 0.75, 0.7734], ["S", "4e", 0.25, 0.5213, 0.9518], ["S", "4f", 0.5146, 0.25, 0.3976]], "relaxed_in": "r²SCAN", "starting_structure": "a calculated one from the Alexandria database"}, "ground_state": {"method": "r²SCAN", "program": "our DFT code", "energy_above_hull_meV_per_atom": 53, "magnetic_order": "ferromagnetic"}, "notes_on_the_results": {"notes": ["The remaining notes are on the crystal's structure and ground state.", "Without a U, the gap in r²SCAN of a compound with moments on an open d shell can be several times too narrow."]}, "run_times": {"this_property": ["Our DFT code, r²SCAN single point with Bader charges (20 atoms, 128 k-points, spin-polarised): 47 s on 16 vCPUs (Intel Xeon)."]}}